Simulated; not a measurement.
{"material": "amorphous SiO₂/largely crystalline HfO₂ with an oxide layer of 75% Nb and 25% Ca", "family": "dipole layers between amorphous silica and largely crystalline hafnia", "design": {"dopant": "Ca", "codopant": "Nb", "share": 75}, "added_cations_1e14_per_cm2": {"Ca": 1.81, "Nb": 5.44}, "method": "Learned potentials made this structure. NEP89 quenched the two films, and PET-MAD relaxed them, and then, with every mass set to 25 u, melted the middle of the stack at 5000 K, held it at 3200 K for 4.5 ps, cooled it to 1400 K in 9 ps and then to 100 K, and relaxed it. r²SCAN at 500 eV (PAW, Γ point, dipole correction) then relaxed it for up to 12 steps, towards 0.12 eV/Å. Atoms tagged 0 stayed where the potentials put them, and those tagged 2 moved as one body. The undoped stacks' and crystalline oxides' values were calculated beforehand in the DFT code, with the same PAW files. A threshold shift is the vacuum step of a blank, which is the same stack with a layer of HfO₂, less this stack's.", "check_against_measurements": "This method missed its check: for six elements, differences between mean shifts were 0.32 V off, where 0.25 was allowed and predicting no change gives 0.44. That supports a large change's direction, and not its size. The other quantities are unchecked. No measured shift was compared for Ca. No measured shift was compared for Nb.", "limits": "There is no silicon channel, gate metal or fixed charge, and the layer was put at the interface by hand. The potentials have no explicit long-range electrostatics. PET-MAD's energies favour large dipoles more than r²SCAN's do, so it probably exaggerates differences between layers. The slab's free faces can set its gap. The melt's height is fixed by an assumed volume for each oxide, which the added thickness mostly repeats.", "note": "This is one small glass. Its step scatters from glass to glass by 0.6 to 1.2 V, depending on the layer, so only the mean of many is a prediction. A state's shares are as the DFT code divides it among the atoms, and another division would give other shares.", "zero_of_the_shifts": "The blank only adds HfO₂ to HfO₂, which should shift nothing, yet its vacuum step lies 0.26 ± 0.05 V from that of the stack with no layer, for an unknown cause. So the zero of these shifts is unsure by about that much, and those from the blank were mostly more negative than the measured ones.", "threshold_shift_of_all_cells_V": {"mean": -0.289, "standard_error": 0.073, "cells": 126, "mean_from_the_stack_with_no_layer": -0.029}, "r2SCAN": {"vacuum_step_hafnia_less_silica_eV": -1.184, "slab_gap_eV": 3.441, "highest_filled_state_shares": {"O": 0.95, "Si": 0.0, "Hf": 0.04, "Nb": 0.0, "Ca": 0.0}, "lowest_empty_state_shares": {"O": 0.32, "Si": 0.0, "Hf": 0.04, "Nb": 0.63, "Ca": 0.0}, "threshold_shift_V": 0.082, "largest_force_left_eV_per_angstrom": 0.089, "dopants": {"Ca": {"effective_coordination_number": 5.58, "oxygen_bond_angstrom": 2.357, "share_of_its_oxygens_on_Si": 0.0, "share_of_its_oxygens_on_Hf": 0.67}, "Nb": {"effective_coordination_number": 4.38, "oxygen_bond_angstrom": 1.899, "share_of_its_oxygens_on_Si": 0.36, "share_of_its_oxygens_on_Hf": 0.36}}, "Si_O_Si_bridges": 43, "oxygens_on_one_Si": 10, "O_O_bonds": 0}, "structure_from_the_learned_potentials": {"cell_angstrom": [10.5, 10.5, 29.0], "elements": "O Si O Si O O Si Si O Si O Si O O O O Si O O O O Si Si O O O Si O O O O O Si O O O O Si O O O O Si O O Si Si Si O O O Si O O Si O O O O O O Si Si O O O O O Si Si Si Si O O O O O Hf O Hf O Hf O O O O Hf O O O Hf O O O Hf Hf O O O O O Hf O O O Hf O O O O O Hf Hf Hf Hf Hf Hf O O Hf O O O O Hf Hf O Hf O O Hf O Hf O O O O Hf Hf Hf O O O O O Nb O O Nb Nb O O O O O O O O Ca O O O O Nb Nb O Nb O Ca", "tags": "1100011110000011101010000110011010101000100101000000110010011111111111001212111211112212122112111112212212221221121221222122121222221111221212111111111111111111111111111", "positions_angstrom": [[1.69, 9.731, 12.552], [6.957, 2.346, 10.975], [5.775, 4.204, 5.311], [0.482, 7.724, 5.954], [7.397, 4.171, 7.321], [2.658, 3.593, 9.738], [5.75, 10.301, 10.689], [4.147, 1.476, 13.821], [6.65, 3.556, 11.99], [7.151, 4.893, 5.874], [1.87, 5.605, 8.19], [2.647, 4.184, 8.2], [4.549, 8.046, 6.212], [10.038, 4.964, 7.186], [7.098, 2.72, 9.41], [6.733, 5.37, 10.287], [6.28, 6.718, 9.591], [0.224, 9.252, 5.41], [7.598, 7.654, 9.453], [6.677, 8.81, 7.325], [5.677, 1.369, 11.009], [1.114, 0.074, 5.863], [10.056, 5.0, 5.555], [2.691, 8.866, 8.115], [0.391, 0.531, 7.231], [0.812, 4.676, 11.35], [2.395, 4.454, 11.1], [0.072, 7.45, 7.53], [1.223, 1.496, 5.081], [10.054, 6.03, 9.634], [0.612, 1.52, 11.773], [8.544, 4.627, 5.05], [3.021, 9.435, 9.592], [0.797, 4.043, 5.074], [2.877, 3.958, 12.558], [3.434, 2.932, 5.366], [7.054, 10.158, 9.746], [5.918, 7.465, 6.843], [4.088, 4.281, 7.465], [10.306, 6.548, 5.072], [2.04, 3.657, 16.443], [8.363, 1.619, 7.416], [0.286, 5.98, 8.21], [8.772, 5.216, 11.878], [2.669, 10.062, 5.916], [7.161, 5.064, 11.817], [9.507, 0.617, 8.038], [7.537, 9.067, 8.671], [5.611, 6.534, 8.136], [2.092, 7.518, 5.902], [8.942, 9.605, 8.143], [4.738, 3.371, 6.268], [8.358, 1.769, 11.554], [9.847, 1.054, 9.56], [7.131, 2.637, 7.806], [1.788, 3.089, 7.328], [6.41, 5.97, 12.921], [5.706, 2.26, 7.039], [6.842, 6.506, 5.906], [3.659, 2.715, 14.723], [4.56, 9.889, 9.69], [9.686, 0.97, 11.158], [3.793, 7.183, 11.262], [5.222, 7.441, 10.56], [3.252, 5.767, 10.766], [2.751, 8.248, 10.649], [5.891, 9.529, 12.124], [2.188, 0.213, 10.163], [1.959, 0.615, 11.726], [10.14, 5.763, 11.226], [1.808, 2.898, 5.69], [3.081, 8.616, 6.55], [8.715, 7.304, 15.236], [1.972, 8.961, 23.946], [3.457, 0.326, 18.07], [5.472, 8.959, 23.942], [3.422, 8.211, 18.187], [0.24, 6.745, 19.746], [1.415, 1.036, 16.203], [3.723, 2.561, 23.508], [0.184, 3.242, 18.243], [3.737, 1.476, 19.825], [5.725, 1.338, 13.563], [6.304, 5.791, 15.68], [3.725, 4.031, 22.117], [7.224, 4.03, 22.126], [2.086, 4.3, 18.517], [1.981, 6.518, 23.89], [5.378, 2.694, 20.188], [0.222, 4.034, 22.129], [7.222, 2.557, 23.512], [5.436, 8.296, 14.951], [5.397, 0.176, 20.193], [8.972, 6.517, 23.897], [3.706, 6.926, 19.772], [8.998, 9.481, 18.69], [0.179, 8.313, 18.104], [0.216, 8.807, 14.647], [0.131, 0.312, 18.428], [1.976, 3.71, 23.938], [7.226, 1.305, 21.926], [1.88, 9.397, 18.676], [3.731, 6.559, 21.932], [0.215, 1.308, 21.931], [8.822, 2.827, 16.623], [5.475, 5.148, 22.414], [0.22, 9.279, 22.132], [7.225, 6.557, 21.935], [9.071, 5.398, 20.06], [3.721, 9.279, 22.125], [8.97, 3.708, 23.946], [7.102, 1.401, 19.788], [0.2, 1.701, 19.847], [3.724, 7.81, 23.518], [0.257, 2.611, 16.166], [0.222, 7.813, 23.525], [8.972, 5.149, 22.422], [0.991, 5.885, 18.072], [5.474, 1.265, 23.878], [7.223, 7.809, 23.522], [3.721, 1.304, 21.926], [8.952, 7.976, 20.044], [7.225, 9.277, 22.128], [5.474, 6.515, 23.891], [5.411, 4.132, 18.796], [0.221, 2.561, 23.516], [1.329, 5.889, 14.398], [5.473, 10.393, 22.409], [0.224, 6.56, 21.94], [8.97, 8.96, 23.95], [1.971, 10.396, 22.415], [5.47, 3.707, 23.938], [7.264, 6.763, 19.831], [0.025, 7.124, 12.032], [0.61, 3.256, 14.359], [5.548, 7.823, 19.793], [1.971, 1.269, 23.882], [8.971, 10.397, 22.416], [3.225, 1.65, 16.478], [1.976, 5.15, 22.416], [1.958, 5.406, 20.309], [8.969, 1.266, 23.889], [8.928, 0.194, 20.332], [5.535, 5.39, 20.35], [7.364, 0.092, 18.27], [6.038, 9.949, 14.005], [3.85, 5.427, 14.902], [9.208, 5.38, 17.007], [7.776, 6.55, 16.507], [8.634, 3.834, 18.19], [2.009, 0.178, 20.28], [7.083, 5.311, 18.318], [3.832, 5.41, 18.394], [3.899, 2.832, 18.071], [9.523, 9.992, 11.87], [3.233, 1.233, 12.507], [6.93, 2.848, 18.244], [7.652, 10.044, 14.55], [0.381, 6.983, 16.105], [3.945, 7.241, 12.853], [1.872, 7.993, 20.139], [2.02, 2.694, 19.879], [8.857, 2.664, 19.805], [5.13, 6.53, 14.246], [0.119, 8.803, 12.898], [7.554, 7.922, 17.882], [2.191, 4.346, 14.33], [4.116, 0.317, 15.059], [5.429, 9.322, 18.151]]}, "structure_after_r2SCAN": {"cell_angstrom": [10.5, 10.5, 29.0], "elements": "O Si O Si O O Si Si O Si O Si O O O O Si O O O O Si Si O O O Si O O O O O Si O O O O Si O O O O Si O O Si Si Si O O O Si O O Si O O O O O O Si Si O O O O O Si Si Si Si O O O O O Hf O Hf O Hf O O O O Hf O O O Hf O O O Hf Hf O O O O O Hf O O O Hf O O O O O Hf Hf Hf Hf Hf Hf O O Hf O O O O Hf Hf O Hf O O Hf O Hf O O O O Hf Hf Hf O O O O O Nb O O Nb Nb O O O O O O O O Ca O O O O Nb Nb O Nb O Ca", "tags": "1100011110000011101010000110011010101000100101000000110010011111111111001212111211112212122112111112212212221221121221222122121222221111221212111111111111111111111111111", "positions_angstrom": [[1.632, 9.677, 12.617], [6.97, 2.321, 10.981], [5.775, 4.204, 5.311], [0.482, 7.724, 5.954], [7.397, 4.171, 7.321], [2.654, 3.58, 9.723], [5.75, 10.272, 10.708], [4.127, 1.302, 13.835], [6.646, 3.528, 11.995], [7.151, 4.893, 5.874], [1.87, 5.605, 8.19], [2.647, 4.184, 8.2], [4.549, 8.046, 6.212], [10.038, 4.964, 7.186], [7.075, 2.697, 9.413], [6.691, 5.345, 10.27], [6.237, 6.709, 9.606], [0.224, 9.252, 5.41], [7.542, 7.672, 9.495], [6.677, 8.81, 7.325], [5.704, 1.33, 11.074], [1.114, 0.074, 5.863], [10.056, 5.0, 5.555], [2.691, 8.866, 8.115], [0.391, 0.531, 7.231], [0.704, 4.565, 11.296], [2.299, 4.35, 11.114], [0.072, 7.45, 7.53], [1.223, 1.496, 5.081], [10.013, 6.009, 9.612], [0.62, 1.468, 11.774], [8.544, 4.627, 5.05], [2.997, 9.394, 9.605], [0.797, 4.043, 5.074], [2.722, 3.708, 12.527], [3.434, 2.932, 5.366], [7.028, 10.173, 9.718], [5.918, 7.465, 6.843], [4.088, 4.281, 7.465], [10.306, 6.548, 5.072], [1.778, 3.334, 16.336], [8.363, 1.619, 7.416], [0.286, 5.98, 8.21], [8.701, 5.257, 11.878], [2.669, 10.062, 5.916], [7.093, 5.054, 11.81], [9.507, 0.617, 8.038], [7.537, 9.067, 8.671], [5.611, 6.534, 8.136], [2.092, 7.518, 5.902], [8.942, 9.605, 8.143], [4.738, 3.371, 6.268], [8.386, 1.777, 11.553], [9.851, 1.056, 9.554], [7.131, 2.637, 7.806], [1.788, 3.089, 7.328], [6.264, 5.934, 12.878], [5.706, 2.26, 7.039], [6.842, 6.506, 5.906], [3.556, 2.509, 14.73], [4.531, 9.858, 9.746], [9.693, 0.942, 11.149], [3.705, 7.145, 11.289], [5.121, 7.356, 10.553], [3.134, 5.702, 10.936], [2.676, 8.185, 10.618], [5.903, 9.431, 12.097], [2.142, 0.147, 10.178], [1.941, 0.527, 11.747], [10.089, 5.714, 11.2], [1.808, 2.898, 5.69], [3.081, 8.616, 6.55], [8.485, 6.987, 15.155], [1.678, 8.617, 23.822], [3.154, -0.04, 17.946], [5.178, 8.615, 23.818], [3.116, 7.83, 18.046], [-0.055, 6.394, 19.642], [1.158, 0.716, 16.053], [3.428, 2.218, 23.384], [-0.111, 2.864, 18.102], [3.448, 1.117, 19.71], [5.72, 1.154, 13.673], [6.066, 5.429, 15.548], [3.431, 3.687, 21.994], [6.93, 3.686, 22.003], [1.782, 3.949, 18.421], [1.686, 6.174, 23.767], [5.096, 2.342, 20.075], [-0.073, 3.69, 22.006], [6.927, 2.213, 23.389], [5.378, 8.095, 15.04], [5.096, -0.183, 20.06], [8.677, 6.173, 23.774], [3.427, 6.566, 19.645], [8.713, 9.115, 18.58], [-0.105, 7.945, 18.006], [0.038, 8.582, 14.598], [-0.151, -0.052, 18.304], [1.681, 3.366, 23.814], [6.932, 0.961, 21.803], [1.595, 9.03, 18.572], [3.436, 6.215, 21.808], [-0.08, 0.964, 21.808], [8.545, 2.392, 16.462], [5.18, 4.804, 22.291], [-0.075, 8.936, 22.009], [6.931, 6.214, 21.812], [8.78, 5.065, 19.965], [3.426, 8.935, 22.002], [8.676, 3.364, 23.822], [6.802, 1.03, 19.66], [-0.096, 1.339, 19.716], [3.429, 7.466, 23.395], [0.005, 2.279, 16.006], [-0.072, 7.469, 23.402], [8.678, 4.805, 22.298], [0.671, 5.514, 17.964], [5.179, 0.921, 23.754], [6.928, 7.466, 23.398], [3.427, 0.96, 21.803], [8.665, 7.64, 19.953], [6.93, 8.933, 22.004], [5.179, 6.171, 23.768], [5.131, 3.768, 18.678], [-0.074, 2.217, 23.392], [1.056, 5.549, 14.323], [5.179, 10.049, 22.285], [-0.07, 6.216, 21.817], [8.676, 8.616, 23.826], [1.676, 10.052, 22.291], [5.175, 3.363, 23.815], [6.994, 6.391, 19.707], [0.056, 7.063, 11.97], [0.448, 2.916, 14.216], [5.267, 7.455, 19.62], [1.676, 0.925, 23.759], [8.676, 10.053, 22.292], [2.97, 1.303, 16.384], [1.681, 4.806, 22.292], [1.664, 5.056, 20.191], [8.674, 0.922, 23.765], [8.64, -0.149, 20.202], [5.257, 5.037, 20.219], [7.07, -0.294, 18.154], [5.987, 9.734, 14.002], [3.592, 5.325, 14.777], [8.943, 4.958, 16.833], [7.538, 6.175, 16.39], [8.336, 3.412, 18.006], [1.722, -0.176, 20.16], [6.823, 4.917, 18.182], [3.539, 5.038, 18.285], [3.616, 2.468, 17.973], [9.496, 9.955, 11.827], [3.279, 1.071, 12.472], [6.619, 2.444, 18.09], [7.613, 9.796, 14.499], [0.134, 6.677, 16.008], [3.873, 7.32, 12.871], [1.596, 7.641, 20.027], [1.718, 2.334, 19.757], [8.552, 2.306, 19.651], [4.947, 6.394, 14.228], [0.053, 8.721, 12.857], [7.32, 7.521, 17.787], [1.994, 4.055, 14.292], [3.983, 0.08, 14.993], [5.141, 8.931, 17.952]]}, "run_times": ["melt and quench of 2 cells with the learned potential PET-MAD, 64 runs (169 atoms): 3,051 to 6,367 s each on 4 vCPUs (AMD EPYC).", "r²SCAN relaxation, 128 runs (169 atoms): 98 to 828 s each on 16 vCPUs (AMD EPYC, Intel Xeon).", "HSE06 single point, 3 runs (169 atoms): 492 to 898 s each on 16 vCPUs (AMD EPYC, Intel Xeon)."]}